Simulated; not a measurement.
{"compound": "Re(C5HMe4)O3", "formula": "C9H13O3Re", "g_per_mol": 355.4, "ligands_with_charges_guessed_from_their_bond_lengths": {"C5HMe4": "Cc1c(C)c(C)[cH-]c1C, bound by 5 C", "O": "[O-2], bound by 1 O"}, "crystal": "The start is a measured structure (at 150 K, Raju et al., 2016, doi:10.1021/acs.organomet.6b00120; COD 4086547). As it's used here, it's in Pnma and is made of molecules, with 4 C9H13O3Re in a primitive cell.", "method": "Plane-wave PAW DFT in VASP 6.6.1, at 520 eV, without spin–orbit coupling. rev-vdW-DF2 relaxed the crystal, with its cell and in its starting symmetry unless a mode at Γ proved clearly unstable, and the free molecule. r²SCAN-D4, r²SCAN+rVV10 and, in all but the dearest crystals, PBE0-D4 are single points on those structures. The compound is taken to stay this crystal and to evaporate whole: melting, other crystal forms, the loss of a ligand and decomposition weren't calculated, so a value doesn't show that it can be sublimed. Each molecule is in a cube that keeps it over 9 Å from its images, with a dipole correction. The crystal's k-mesh is 3×2×2 for its energies, in a primitive cell of 6.0×12.0×13.1 Å, and repeats over at least 10.5 Å for its relaxation. PBE0's exact exchange is cut off at 7 Å in both phases. No larger or smaller molecule was tried in the vapour. Every method shares rev-vdW-DF2's harmonic vibrations. The crystal has no thermal expansion or disorder, which overstates the entropy of sublimation and the pressure. The gas is ideal, with one conformer and any mirror image. Above its melting point the real pressure is the liquid's, which is lower. The vibrations come from finite differences, of 0.007 Å in the gas and 0.007 Å in the crystal, in a cell of 208 atoms at one k-point, with Phonopy and no dipole–dipole correction. Imaginary modes count as real, and none as under 8 cm⁻¹. By our own approximation, each group that can turn has a weak further spring, so that its entropy tends to a free rotor's and doesn't grow without limit.", "known_errors": ["In a check against measurements, rev-vdW-DF2 met our marks for enthalpies and temperatures, but missed our mark for changes between like compounds. They're mostly halides, carbonyls, cyclopentadienyls and β-diketonates, with no amide or alkoxide. Some vibrations, single points and gases' shapes were redone after its first scores.", "On 69 measured crystals the enthalpy's mean error was 13% in rev-vdW-DF2, 13% in r²SCAN-D4, 19% in r²SCAN+rVV10 and 11% in PBE0-D4, with biases of +8%, +3%, +17% and +3%. Part of that is the measurements', as two of one compound differ by 13% on average, in the 39 that have several. In rev-vdW-DF2 the change between 92 like pairs was off by 14 kJ/mol (81% of its mean size), with the right sign in 40 of the 53 changes of 10 kJ/mol or more.", "On 29, the kelvins at which a measured pressure is reached were off by 8%, 12%, 8% and 12%, in that order of methods, and the pressures by a mean 1.0, 1.6, 1.0 and 1.7 powers of ten. For the 16 metal-organics, hypothetical packings included, log10 of the calculated pressure over the measured one averaged +1.2, +1.9, +0.1 and +2.4, and 9 M(acac)3's entropies of sublimation were 12 to 20% too high, which r²SCAN+rVV10's high enthalpies offset.", "Hypothetical packings were off by 24% in 25 enthalpies and 15% in 6 temperatures, in rev-vdW-DF2. The worst temperature, ZrBr4's, was off by -44%.", "A second DFT program, our DFT code, repeated 44 early crystals' static energies on the same structures. It differed by a mean 1.5% in r²SCAN+rVV10, but was always lower in rev-vdW-DF2: by 4 to 7% for compounds with carbon, and by up to 18% for halides.", "In small crystals, 680 eV (six tested) or finer grids (five) moved the static energies by 0.6% at most. Another 3 Å on the least vacuum and the mesh's least repeat (eleven) moved them by up to 0.3%, or 2% in SbI3. A larger cell for the vibrations moved six crystals' entropies by up to 1.6%, and their lowest optical modes by up to 7%, but in 39 whose first cell had forces of over 0.04 eV/Å it moved the entropy by up to 6%, and in 17 of those a low mode by 10 to 58%. ", "For a random 30 early molecules of over 35 atoms, a longer search of the gas's shapes, from another seed, gained at most 0.6 kJ/mol (0.3% of the static energy). "], "spin": {"net_unpaired_electrons": "0", "about": "No other spin of the crystal's own molecule was calculated."}, "sublimation": [{"change": "Re(C5HMe4)O3, crystal → Re(C5HMe4)O3, gas", "static_energy_kJ_per_mol": {"rev-vdW-DF2": 126.1, "r²SCAN-D4": 119.8, "r²SCAN+rVV10": 135.9, "PBE0-D4": 119.0, "range": "16.9 kJ/mol, 13% of their mean size"}, "enthalpy_at_298_K_kJ_per_mol": {"rev-vdW-DF2": 120.4, "r²SCAN-D4": 114.1, "r²SCAN+rVV10": 130.1, "PBE0-D4": 113.3, "range": "16.8 kJ/mol, 14% of their mean size"}, "entropy_at_298_K_and_1_bar_J_per_mol_K": 220, "zero_point_change_kJ_per_mol": -3.9}], "vapour_pressure_over_the_crystal": {"°C": [25, 125, 175, 225], "log10_Pa": {"r²SCAN-D4": [-3.5, 1.5, 3.1, 4.4], "r²SCAN+rVV10": [-6.3, -0.6, 1.3, 2.7], "PBE0-D4": [-3.4, 1.6, 3.2, 4.5]}, "K_at_which_it_is_133_Pa_(1_Torr)": {"rev-vdW-DF2": 439, "r²SCAN-D4": 416, "r²SCAN+rVV10": 476, "PBE0-D4": 413, "range": "63 K, 14% of their mean size"}}, "parts_of_the_first_static_energy_kJ_per_mol": {"parting_the_rigid_molecules_in_rev-vdW-DF2": 130.3, "their_relaxing_in_the_gas_in_rev-vdW-DF2": -4.2, "the_D4_term_of_r²SCAN-D4": 53.8, "the_D4_term_of_PBE0-D4": 94.1}, "in_rev-vdW-DF2": {"mean_bonds_Å": {"measured": {"Re–O": 1.732, "Re–C": 2.392}, "relaxed_crystal": {"Re–O": 1.758, "Re–C": 2.408}, "gas": {"Re–O": 1.747, "Re–C": 2.426}}, "crystal": {"stability": "In its first symmetry it had an imaginary mode at Γ, so it was pushed along that and relaxed again. That lowered it by 0.5 kJ/mol, and every value is of this lower form, of which the measured one may be an average.", "density_g_per_cm3": 2.512, "short_contacts_between_molecules_Å": {"H···H": 2.2, "O···H": 2.5, "O···C": 3.17, "Re···C": 3.85}, "lowest_optical_modes_at_Γ_cm-1": "19 24 32 32 40 42 44 44 49 51 52 54", "space_group": "P2_1/c", "hall_symbol": "-P 2ybc", "cell_Å_and_degrees": [11.979, 6.004, 17.574, 90.0, 131.974, 90.0], "fractional_sites": "Re 0.2231 0.1051 0.7504; O 0.2672 0.2519 0.8542; O 0.0632 0.2371 0.6401; O 0.3694 0.1634 0.7532; C 0.9279 0.7758 0.5637; C 0.3319 0.8012 0.9570; C 0.2490 0.6813 0.6315; C 0.4947 0.6869 0.8698; C 0.1042 0.8108 0.7615; C 0.0771 0.7739 0.6698; C 0.2610 0.7800 0.8484; C 0.2194 0.7305 0.6998; C 0.3328 0.7325 0.8102; H 0.8838 0.6041 0.5435; H 0.9350 0.8308 0.5073; H 0.8480 0.8814 0.5584; H 0.2759 0.6886 0.9720; H 0.4524 0.7611 0.0106; H 0.3183 0.9722 0.9726; H 0.2645 0.4997 0.6320; H 0.3534 0.7613 0.6597; H 0.1552 0.7333 0.5521; H 0.5065 0.5168 0.8521; H 0.5404 0.8013 0.8473; H 0.5619 0.7002 0.9527; H 0.0193 0.8563 0.7648"}, "gas": {"Re(C5HMe4)O3": {"search": "The learned potential OrbMol-v2 relaxed 16 shaken starts, with any groups turned, and no other isomer tried. DFT relaxed the shape that it has in the crystal's start, and the potential's lowest. The second ended lower, by 0.6 kJ/mol. One ring was then turned halfway to its next atom and it was relaxed again, which gained under 0.3 kJ/mol, if anything.", "ligand_atoms_at_bonding_distance": "Re has 5 C and 3 O", "dipole_D": 6.33, "symmetry_within_0.3_Å": {"symmetry_number": 1, "is_chiral": true}, "lowest_modes_cm-1": "28 69 94 99 109 128 157 161 169 182 197 255", "structure_Å": "Re 0.502 0.386 -0.056; O 0.128 2.080 0.157; O 0.896 0.188 -1.747; O 1.985 0.097 0.818; C -2.526 1.317 1.296; C 0.704 -2.703 1.355; C -2.544 0.005 -1.626; C -0.608 -2.471 -1.616; C -0.823 -0.620 1.651; C -1.759 0.115 0.864; C -0.282 -1.694 0.866; C -1.759 -0.465 -0.444; C -0.868 -1.599 -0.435; H -3.585 1.229 1.012; H -2.114 2.227 0.825; H -2.467 1.448 2.385; H 1.260 -3.167 0.529; H 1.434 -2.232 2.029; H 0.188 -3.504 1.910; H -3.437 -0.625 -1.776; H -1.943 -0.045 -2.546; H -2.881 1.042 -1.496; H -0.232 -1.872 -2.462; H 0.134 -3.249 -1.392; H -1.538 -2.967 -1.938; H -0.550 -0.397 2.681"}}}, "run_times": ["r²SCAN single point on a molecule, to choose its spin, in VASP (26 atoms): 159 s on 16 vCPUs (AMD EPYC).", "rev-vdW-DF2 relaxation of a crystal and its cell in VASP, 2 runs (104 atoms): 781 to 783 s each on 16 vCPUs (AMD EPYC).", "rev-vdW-DF2 force constants of a crystal by finite differences in VASP, 6 runs (208 atoms): 2,369 to 11,477 s each on 32 vCPUs (AMD EPYC, Intel Xeon).", "phonons and free energies from the force constants, in Phonopy, 2 runs (104 atoms): 4 s each on 4 vCPUs (AMD EPYC, Intel Xeon).", "single points on a crystal, up to r²SCAN+rVV10, in VASP (104 atoms): 778 s on 16 vCPUs (AMD EPYC).", "single points on a crystal, up to PBE0, in VASP (104 atoms): 7,273 s on 32 vCPUs (AMD EPYC).", "rev-vdW-DF2 single point on a molecule in its crystal's shape, in VASP (26 atoms): 156 s on 16 vCPUs (Intel Xeon).", "a search of a molecule's shapes, with the learned potential OrbMol-v2 (26 atoms): 35 s on 8 vCPUs (Intel Xeon).", "rev-vdW-DF2 relaxation of a molecule in VASP, 3 runs (26 atoms): 779 to 1,728 s each on 16 vCPUs (AMD EPYC, Intel Xeon).", "rev-vdW-DF2 force constants of a molecule by finite differences in VASP, 3 runs (26 atoms): 1,393 to 2,041 s each on 16 vCPUs (AMD EPYC, Intel Xeon).", "single points on a molecule, up to r²SCAN+rVV10, in VASP (26 atoms): 468 s on 16 vCPUs (AMD EPYC).", "single points on a molecule, up to PBE0, in VASP (26 atoms): 240 s on 16 vCPUs (Intel Xeon)."]}